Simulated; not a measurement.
{"formula": "MoPd4Ag", "space_group": "Pmmm", "property": "relaxed structure and formation energy", "method": {"name": "r²SCAN", "program": "dft", "known_error": "On alloys and other crystals with few anions or none in our tests, it missed measured formation enthalpies by 0.05 eV per atom and volumes by 1.5% on average. Its competing phases and elements may have used any of our builds. Put on one zero, their energies agreed within 0.13 meV per atom in nine of ten, but about one magnetic run in fifty ended in another state."}, "notes": ["A learned potential took the relaxation's first steps, and DFT finished it. No distortion of lower symmetry was looked for, except any that an order of spins or orbitals brings, so the crystal may be unstable against one.", "The hull is built from a list of measured and predicted phases of these elements, in the same method. Most of those were relaxed by a learned potential and then loosely by DFT, which in a few left the potential's cell as it was.", "In our tests the cohesive energies of 22 transition metals missed by 0.4 eV per atom on average, and a compound carries its elements' errors in proportion.", "The states at the Fermi level are averaged over about 0.1 eV.", "A label such as Pd1 counts that element's sites, in the structure's order.", "The formation energy is relative to bcc Mo, fcc Pd (ferromagnetic in r²SCAN, unlike the real metal; the moments lower that metal by about 10 meV per Pd atom) and fcc Ag.", "Our list of phases has no other structure of this formula, so none was compared."], "structure": {"cell": {"a": 2.767, "b": 3.986, "c": 8.286}, "sites": [["Mo", "1a", 0, 0, 0], ["Pd", "2q", 0, 0, 0.3221], ["Pd", "2t", 0.5, 0.5, 0.1605], ["Ag", "1h", 0.5, 0.5, 0.5]], "relaxed_in": "r²SCAN", "before_relaxation": {"source": "a calculated one from the Alexandria database", "space_group": "Pmmm", "cell": {"a": 2.782, "b": 4.032, "c": 8.39}, "sites": [["Mo", "1a", 0, 0, 0], ["Pd", "2q", 0, 0, 0.3214], ["Pd", "2t", 0.5, 0.5, 0.16], ["Ag", "1h", 0.5, 0.5, 0.5]]}}, "values": {"formation_energy_eV_per_atom": -0.071, "energy_above_hull_meV_per_atom": 12, "cohesive_energy_eV_per_atom": 4.22, "band_gap_eV": 0.0, "states_at_fermi_level_per_eV_per_atom": 0.56, "unenhanced_sommerfeld_coefficient_mJ_per_K2_per_mol_of_atoms": 1.31, "density_g_per_cm3": 11.44, "volume_Å3_per_atom": 15.23, "magnetic_order": "none", "dimensions_of_bonding": 3, "is_polar": false, "nearest_neighbours_Å": {"Pd–Pd": 2.66, "Mo–Pd": 2.67, "Ag–Ag": 2.77}, "neighbours": {"Mo": "10 Pd (2 at 2.67 and 8 at 2.77 Å) and 2 Mo at 2.77 Å [cuboctahedron]", "Pd1": "1 Mo at 2.67 Å, 7 Pd (6 at 2.77 and 1 at 2.95 Å) and 4 Ag at 2.84 Å [cuboctahedron]", "Pd2": "7 Pd (1 at 2.66 and 6 at 2.77 Å), 4 Mo at 2.77 Å and 1 Ag at 2.81 Å [cuboctahedron]", "Ag": "2 Ag at 2.77 Å and 10 Pd (2 at 2.81 and 8 at 2.84 Å) [cuboctahedron]"}, "lowest_mixture_of_other_formulas": [{"formula": "MoPd8", "space_group": "I4/mmm", "share_of_atoms": 0.417, "formation_energy_eV_per_atom": -0.092, "structure_is_from": "Alexandria"}, {"formula": "MoPd2", "space_group": "Immm", "share_of_atoms": 0.361, "formation_energy_eV_per_atom": -0.079, "structure_is_from": "the Materials Project"}, {"formula": "PdAg3", "space_group": "P4/mmm", "share_of_atoms": 0.222, "formation_energy_eV_per_atom": -0.075, "structure_is_by_analogy": true}], "energy_above_that_mixture_meV_per_atom": 12}, "notes_on_the_results": {"notes": ["No lower state came from starting with parallel or opposed spins."]}, "run_times": {"relaxation_and_ground_state": ["The learned potential PET-MAD, first guess at the structure, which DFT may not use (6 atoms): 13 s on 4 vCPUs (Intel Xeon).", "r²SCAN single point, 13 runs: from 6 s (6 atoms, 400 k-points, light settings) to 20 s (12 atoms, 200 k-points, spin-polarised, light settings) on 4 vCPUs, summing to 2.7 min.", "r²SCAN relaxation (6 atoms, 420 k-points, 5 steps): 11 s on 4 vCPUs (AMD EPYC).", "r²SCAN single point with band energies (6 atoms, 480 k-points, bands at 408 k-points): 8 s on 16 vCPUs (Intel Xeon).", "Together these used 15 vCPU-minutes."]}}